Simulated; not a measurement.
{"formula": "KSrMnBr5", "space_group": "C2/c", "property": "band gap", "method": {"name": "HSE06, without phonons or spin–orbit coupling", "program": "dft"}, "notes": ["Excitations within a partly filled d shell can absorb light far below this gap.", "The remaining notes are on the crystal's structure and ground state.", "r²SCAN+U+rVV10 can choose the wrong magnetic order, or give one to a crystal that really has none."], "caution": "The crystal's structure or ground state is in some doubt; see the notes after the results.", "values": {"band_gap_eV": 4.96, "gap_type": "direct", "valence_top_at": "Γ", "conduction_bottom_at": "Γ", "least_direct_gap_eV": 4.96, "sizes_of_the_largest_moments_within_atomic_spheres_μB": {"Mn": 4.44}}, "structure": {"cell": {"a": 9.45, "b": 12.79, "c": 10.339, "beta": 112.25}, "sites": [["K", "4e", 0, 0.3571, 0.25], ["Sr", "4a", 0, 0, 0], ["Mn", "4e", 0, 0.6817, 0.25], ["Br", "4e", 0, 0.1075, 0.25], ["Br", "8f", 0.1387, 0.2075, 0.6361], ["Br", "8f", 0.1678, 0.4344, 0.9466]], "relaxed_in": "r²SCAN+U+rVV10 (U = 1.7 eV on Mn)", "starting_structure": "a calculated one from the Alexandria database"}, "ground_state": {"method": "r²SCAN+U+rVV10", "program": "dft", "energy_above_hull_meV_per_atom": 80, "band_gap_eV": 4.26, "magnetic_order": "ferromagnetic", "kind_of_order_is_decided_in_this_method": false}, "notes_on_the_results": {"notes": ["Both edges belong to the majority spin.", "The remaining notes are on the crystal's structure and ground state.", "The magnetic order is undecided, since the lowest states are too close to rank with confidence.", "The gap depends on the order: in r²SCAN+U+rVV10 and on the same k-points, another state, with opposed spins and no net moment, has a gap that is 0.26 eV wider."], "on_the_method": {"known_error": "We have no test on such salts of divalent manganese, and in our tests on ten ionic halides without moments, to which it gave 4 to 6 eV, HSE06 was 1.1 to 2.6 eV narrower than the measured band gap."}}, "run_times": {"this_property": ["HSE06 single point with band energies (16 atoms, 12 k-points, bands at 4 k-points, spin-polarised): 96 s on 16 vCPUs (Intel Xeon)."]}}